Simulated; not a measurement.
{"fragment": "CH3NC(CH3)NC", "formula": "C4H6N2", "face": "Ru(10-15)", "about": "Part of a network of reactions for the thermal atomic layer deposition of Ru on itself. The slab was cut from the crystal at rev-vdW-DF2's lattice (a = 2.711, c = 4.276 Å), and is 7.2 Å thick, with its lowest 50% of atoms held. It has narrow (0001) terraces, between steps of both close-packed sorts. In rev-vdW-DF2's tests of this slab with Cl, CO and an adatom, a finer k-mesh than the energies' moved an energy of adsorption by up to 0.01 eV (0.6%), a wider cell (where the site was the same) by 0.01 eV (0.6%), and more held layers by 0.13 eV (7.0%), where the percentages are of those energies' mean size.", "method": "Plane-wave PAW DFT. rev-vdW-DF2 made the structures and vibrations, from starts that learned potentials proposed, and r²SCAN+rVV10, optB88-vdW and RPBE are single points on those structures. optB88-vdW is close kin to rev-vdW-DF2, so their agreement shows little, and RPBE has no dispersion, so it binds large fragments too weakly. A star marks what is adsorbed. Each fragment is alone in its cell on a clean face, where a film that grows is crowded and rough. Energies are electronic, with no zero-point energy unless they say so. The slab is Ru80, with its lowest 40 atoms held, in a cell of 1.35 nm² by 25 Å, with a dipole correction. Its k-mesh is 2×2 shifted for structures and 3×3 for energies, which are extrapolated from a Gaussian smearing of 0.2 eV. Each energy had a search for lower electronic states. rev-vdW-DF2's also tested for a magnet, and the other methods have spin only where it found one. Free molecules and solids were relaxed in rev-vdW-DF2 too, in cells and meshes of their own, and each method has one cutoff for them and the slab. Atoms count as bonded within 1.22 times the sum of their covalent radii plus 0.1 Å, and hollows of different stacking aren't told apart. Wavenumbers are with the slab held still, so by the reduced mass the stretch of a bond to one of its atoms is too low, by up to about half where that atom is much the lighter.", "search": "The learned potential PET-MAD relaxed 112 starts, which were made by docking it at random sites. It then tried 96 changes to the lowest. Another learned potential relaxed 144 more starts. DFT relaxed 5 of the proposed structures.", "known_errors": ["Against 9 binding energies of H, O and small molecules on Ru, Rh and Ir, derived from measurements, the mean absolute error was 0.33 eV (29% of the mean size) in rev-vdW-DF2, 0.49 (43%) in r²SCAN+rVV10, 0.33 (29%) in optB88-vdW and 0.29 (25%) in RPBE. In rev-vdW-DF2, all of them were too strong. RPBE's error is mostly that of NH₃ and two alkanes, which it binds too weakly or not at all. In rev-vdW-DF2, 7 differences between them of over 0.2 eV (0.61 on average) were 25% off, and 100% had the right sign. So rev-vdW-DF2 missed our pass mark (0.2 eV and 25%, with differences under 50% off and 85% right in sign). Trends between faces are barely tested. No measured case had a halogen, a precursor or a large ligand, or was on Mo or a compound.", "A random 75 early fragments were searched again, about three times as hard and from another seed. In rev-vdW-DF2 that found a state over 0.1 eV lower (3% of a mean formation energy) in 6 of them, by at most 0.8 eV. The larger ones among them had had about 50 to 65 starts on PET-MAD, where later ones have 112."], "first_starts_that_became_something_else_on_PET-MAD": {"CH3CNCH3* + CN*": 1}, "formation_energy_eV": {"reaction": "4 CH4(g) + 2 NH3(g) → CH3NC(CH3)NC* + 8 H2(g)", "rev-vdW-DF2": 3.16, "r²SCAN+rVV10": 3.66, "optB88-vdW": 3.16, "RPBE": 5.28, "range": "2.12 eV, 56% of their mean size (0.50 eV without RPBE)", "signs": "agree"}, "in_rev-vdW-DF2": {"bonded": "C to 4 Ru; N to 1 Ru (×2)", "bonds_to_the_slab_Å": {"C1–Ru(s)": [2.07, 2.14, 2.15, 2.2], "N2–Ru(s)": [2.25], "N8–Ru(s)": [2.08]}, "own_bonds_Å": {"C1–N2": 1.39, "N2–C3": 1.35, "C3–C4": 1.49, "C3–N8": 1.34, "N8–C9": 1.46}, "bader_charge_e": -0.84, "bader_charges_e": {"C1": -0.12, "N2": -1.1, "C3": 0.96, "C4": 0.02, "N8": -1.06, "C9": 0.32}, "work_function_eV": {"clean": 4.87, "with_it": 4.27}, "d_band_centre_of_the_bonded_atoms_when_clean_eV": -1.45, "largest_move_of_a_slab_atom_Å": 0.18, "wavenumbers_cm-1": "61 100 122 126 158 219 236 266 296 329 419 453 558 576 697 832 963 1007 1068 1090 1118 1121 1314 1344 1378 1405 1415 1427 1440 1442 2901 2934 2956 2987 3009 3041", "poses_and_their_eV_above_it_on_the_structures_mesh": [["C to 4 Ru; N to 1 Ru (×2)", 0.0], ["C to 3 Ru; N to 2 Ru; N to 1 Ru", 0.06], ["C to 3 Ru; N to 1 Ru", 0.16], ["C to 3 Ru; N to 1 Ru; C to 1 Ru; N to 2 Ru", 0.3]], "structure_Å": "C1 0.00 0.00 -0.02; N2 -0.98 -0.44 0.86; C3 -0.53 -1.30 1.79; C4 -1.46 -1.81 2.84; H5 -1.11 -1.54 3.85; H6 -1.55 -2.91 2.80; H7 -2.45 -1.37 2.68; N8 0.76 -1.69 1.71; C9 1.29 -2.56 2.76; H10 2.36 -2.72 2.57; H11 1.18 -2.10 3.76; H12 0.78 -3.54 2.77; Ru(s) -0.61 1.30 -1.51; Ru(s) -0.31 -1.45 -1.57; Ru(s) 1.60 1.52 -0.13; Ru(s) 1.78 -1.20 -0.03; Ru(s) -2.66 -0.35 -0.64"}, "run_times": ["a search for a fragment's poses with the learned potential PET-MAD (92 atoms): 1,124 s on 16 vCPUs (AMD EPYC).", "relaxations with a learned potential, and not DFT (92 atoms): 27 s on one shared H100.", "rev-vdW-DF2 relaxation of a slab, 6 runs (80 to 92 atoms): 45 to 1,019 s each on 16 vCPUs (AMD EPYC, Intel Xeon).", "rev-vdW-DF2 single point on a slab, with a search for lower electronic states, 4 runs (80 to 92 atoms): 31 to 1,658 s each on 16 vCPUs (AMD EPYC, Intel Xeon).", "r²SCAN+rVV10 single point on a slab, with a search for lower electronic states, 2 runs (80 to 92 atoms): 170 to 1,105 s each on 16 vCPUs (AMD EPYC, Intel Xeon).", "optB88-vdW single point on a slab, with a search for lower electronic states, 2 runs (80 to 92 atoms): 45 to 95 s each on 16 vCPUs (AMD EPYC, Intel Xeon).", "RPBE single point on a slab, with a search for lower electronic states, 2 runs (80 to 92 atoms): 39 to 78 s each on 16 vCPUs (AMD EPYC, Intel Xeon).", "rev-vdW-DF2 force constants of an adsorbate by finite differences in the DFT code, 2 runs (92 atoms): 1,258 to 3,187 s each on 16 vCPUs (AMD EPYC, Intel Xeon)."]}